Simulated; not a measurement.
{"formula": "Sr2LaTaN4", "space_group": "Pmn2_1", "property": "spin–orbit splittings at the band edges", "method": {"name": "r²SCAN with spin–orbit coupling", "program": "dft", "known_error": "In our tests on 11 semiconductors with no atom heavier than tellurium, r²SCAN's split-off energies were typically 5% under the measured ones (in Carrier and Wei, arXiv:cond-mat/0403409), while its gaps are usually too narrow, and its spin splittings have had only one test against measurement (Sakano et al., arXiv:1205.3005)."}, "notes": ["The bands, and so the gap, were made self-consistent with spin–orbit coupling, with no atom moved.", "Coordinates of k are in the reciprocal axes of the conventional cell.", "The remaining notes are on the crystal's structure and ground state.", "The gap in r²SCAN is typically 20 to 30% too narrow, by our tests."], "values": {"r²SCAN_gap_without_the_coupling_eV": 2.15, "r²SCAN_gap_with_the_coupling_eV": 2.14, "valence_top_at": "near k = (0, 0.08, 0)", "conduction_bottom_at": "zone-boundary point k = (0, 0.5, 0)", "valence_spin_splitting_meV": 6, "valence_spin_splitting_coefficient_α_eV_Å": 0.17, "conduction_spin_splitting_meV": 0, "conduction_spin_splitting_coefficient_α_eV_Å": 0.07}, "structure": {"cell": {"a": 7.745, "b": 7.073, "c": 5.701}, "sites": [["Sr", "4b", 0.2449, 0.167, 0], ["La", "2a", 0, 0.3609, 0.4941], ["Ta", "2a", 0, 0.6735, 0.9721], ["N", "2a", 0, 0.405, 0.0621], ["N", "2a", 0, 0.6662, 0.6345], ["N", "4b", 0.2183, 0.8053, 0.0495]], "relaxed_in": "r²SCAN", "starting_structure": "a calculated one from the Alexandria database"}, "ground_state": {"method": "r²SCAN", "program": "dft", "energy_above_hull_meV_per_atom": 18, "magnetic_order": "none"}, "notes_on_the_results": {"notes": ["Without the coupling, neither edge is a threefold level that lies clear of the other bands, so no split-off energy is given.", "Spins at the valence edge: the band's two branches lie 6.3 meV apart. The edge lies 0.074 Å⁻¹ from Γ, where time reversal makes them meet, and 2.2 meV higher than the band there. Near Γ they part by 2αk, with a linear coefficient α of 0.17 eV Å along [1 0 0] and next to nothing across it. The edge was found in a direction in which α is under 0.05 eV Å. The spins keep mostly to one axis, along [0 1 0]. Their component along it makes up 94% of their squared length, with each direction of k weighted by its splitting squared. Rashba's pattern makes up 74% of the spins' squared length, with the same weights.", "Spins at the conduction edge: the band's two branches lie within 1 meV of each other. Near the zone-boundary point k = (0, 0.5, 0) they part by 2αk, with a linear coefficient α of 0.07 eV Å along [1 0 0] and next to nothing across it. The spins keep mostly to one axis, along [0 1 0]. Their component along it makes up 96% of their squared length, with each direction of k weighted by its splitting squared. Rashba's pattern makes up 69% of the spins' squared length, with the same weights."]}, "run_times": {"this_property": ["r²SCAN+SOC single point with band energies (16 atoms, 36 k-points, with a search for the band edges over many further k-points): 1.7 min on 16 vCPUs (AMD EPYC)."]}}